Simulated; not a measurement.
{"formula": "PtAgBi6", "space_group": "R-3", "property": "orbital make-up of the electronic states", "method": {"name": "r²SCAN+rVV10, with Löwdin's projections of the states", "program": "our DFT code", "known_error": "In our tests on 61 crystals, our DFT code and VASP agreed within 0.05 eV on a centre and 1 point on a share nine times in ten, but another choice of orbitals often changes a share by 10 to 60% of itself, and typically moves a centre by 0.1 eV, or by 0.3 for an early metal's d and 0.7 for a metal's p."}, "notes": ["Our DFT code projects the states on free atoms' orbitals, made orthogonal by Löwdin's method, and our own script averages over energy, so counts and shares are approximate.", "A shell's centre is the mean energy of the middle 80% of its filled states, over all its element's atoms, and its marks are the means around their 10% and 90% points. Its count includes its share of the bonds, so a formally empty shell has one too.", "Energies are from the Fermi level, and states are counted down to −12 eV, or −17 for Bi 6s and Bi 6p. A shell may have gaps between its marks, so its centre is a mean and needn't be a level. Weight in a distant band can pull a mark far out, and the centre too.", "Densities of states are of both spins, and are converged to about 5%, except beside narrow peaks and in dips. Those at the Fermi level are averaged over about 0.1 eV, so beside a steep edge they take in its tail.", "The rest of the states lies in shells that aren't named, such as most elements' outer s, or in no orbital, as between the atoms. Most metals' empty p shells aren't projected on, so their neighbours' counts and shares take in part of that weight.", "These states are calculated without spin–orbit coupling, which would split Bi 6p and Pt 5d."], "structure": {"cell": {"a": 6.995, "c": 16.039}, "sites": [["Pt", "3a", 0, 0, 0], ["Ag", "3b", 0, 0, 0.5], ["Bi", "18f", 0.023, 0.2981, 0.753]], "relaxed_in": "r²SCAN+rVV10", "starting_structure": "a calculated one from the Alexandria database"}, "values": {"filled_shells": {"Pt 5d": {"electrons_per_atom": 9.0, "centre_eV": -3.52, "lower_mark_eV": -4.8, "upper_mark_eV": -1.9}, "Ag 4d": {"electrons_per_atom": 9.8, "centre_eV": -5.22, "lower_mark_eV": -5.6, "upper_mark_eV": -4.3}, "Bi 6s": {"electrons_per_atom": 1.9, "centre_eV": -10.91, "lower_mark_eV": -12.6, "upper_mark_eV": -5.9}, "Bi 6p": {"electrons_per_atom": 3.1, "centre_eV": -2.83, "lower_mark_eV": -6.6, "upper_mark_eV": -0.6}}, "states_at_the_fermi_level_per_eV_per_atom": 0.43, "mean_states_per_eV_per_atom_in_ranges_from_the_fermi_level": {"−1.5 to 0 eV": 0.54, "−0.3 to 0 eV": 0.47, "0 to 0.3 eV": 0.41, "0 to 1.5 eV": 0.48}, "shares_at_the_fermi_level_percent": {"Bi 6p": 83, "Bi 6s": 5, "Pt 5d": 5, "Ag 4d": 1, "the rest": 6}, "states_at_the_fermi_level_per_eV_per_atom_of_its_element": {"Pt 5d": 0.16, "Ag 4d": 0.047, "Bi 6s": 0.028, "Bi 6p": 0.48}}, "ground_state": {"method": "r²SCAN+rVV10", "program": "our DFT code", "energy_above_hull_meV_per_atom": 122, "magnetic_order": "none"}, "notes_on_the_results": {"notes": ["Within 1.5 eV of the Fermi level the density of states, per eV and atom and averaged over about 0.1 eV, is highest (0.68) at −0.65 eV. Within 1.5 eV of the Fermi level it is lowest (0.36) at +1.15 eV.", "The remaining notes are on the crystal's structure and ground state.", "Spin–orbit coupling takes the ground state's density of states at the Fermi level from 0.43 to 0.57 per eV per atom."]}, "run_times": {"this_property": ["Our DFT code, r²SCAN+rVV10 single point with density of states (8 atoms, 6×6×6 k-mesh, 12×12×12 k-mesh for the density of states): 27 s on 16 vCPUs (AMD EPYC)."]}}